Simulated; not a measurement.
{"formula": "NiPdO3", "space_group": "R-3", "property": "surface energy and band edges", "of": {"face": "(0 1 -1 2)", "termination": "2 O, with Ni at 0.34 Å beneath it as cut"}, "method": {"name": "r²SCAN+U (U = 2.4 eV on Ni) on a slab, with HSE06 for the band edges that are marked so", "program": "our DFT code", "known_error": "Magnets with a gap are untested, and on ten faces of other crystals ionisation energies were on average 0.8 eV too low in r²SCAN and 0.4 eV off in HSE06, and up to 1.7 and 1.1 too low. No slab in those tests had a U."}, "notes": ["The slab was started in the crystal's magnetic order, and no other was tried at the face.", "The band edges are the crystal's own, and leave out the face's states in the gap.", "The moments are sizes, for each element's outermost atoms, however deep those lie. Each is within a sphere whose radius is about 0.4 of its atom's shortest bond, so a change in that bond at the face changes the value by that alone.", "The cut breaks 7.2 Ni–O (1.99 Å) and 7.2 Pd–O (2.02 Å) bonds per nm², for the two new faces together.", "With a U, the d or f electrons at a face may have several states, and no other was sought.", "The slab is bare and stoichiometric. A learned potential (PET-OMat) chose its cut and starting positions, from which r²SCAN+U relaxed it, with its middle held. A reconstruction may have been missed.", "The remaining notes are on the crystal's structure and ground state.", "In our tests on oxides of divalent Mn or Ni, the gap in r²SCAN with a U was mostly too narrow, by up to 1.8 eV.", "r²SCAN+U can choose the wrong magnetic order, or give one to a crystal that really has none."], "structure": {"cell": {"a": 5.096, "c": 13.755}, "sites": [["Ni", "6c", 0, 0, 0.1434], ["Pd", "6c", 0, 0, 0.3429], ["O", "18f", 0.0071, 0.3076, 0.2507]], "relaxed_in": "r²SCAN+U (U = 2.4 eV on Ni)", "starting_structure": "a guess, made by putting other elements into another crystal's structure, and relaxing or resizing it with learned potentials", "slab": {"atoms": 50, "thickness_A": 18.6, "surface_cell": {"a": 5.1, "b": 5.45, "gamma": 90.0}}}, "values": {"surface_energy_J_per_m2": 1.47, "ionisation_energy_eV": 6.55, "electron_affinity_eV": 4.84, "ionisation_energy_hse06_eV": 7.22, "electron_affinity_hse06_eV": 4.41, "gap_at_face_eV": 0.55, "filled_surface_states_above_valence_top_eV": 0.43, "empty_surface_states_below_conduction_bottom_eV": 0.73, "tensile_surface_stress_averaged_over_directions_N_per_m": 0.7, "outer_atoms_move_out_from_slab_middle_A": {"O": -0.05}, "moment_within_spheres_of_topmost_atoms_μB": {"Ni": 1.59}, "their_moment_within_spheres_in_the_crystal_μB": {"Ni": 1.65}}, "ground_state": {"method": "r²SCAN+U", "program": "our DFT code", "energy_above_hull_meV_per_atom": 0, "magnetic_order": "antiferromagnetic"}, "repeats": [{"of": "a slab", "report": ["VASP repeated this slab, with its atoms where our DFT code left them. Its figures, with our DFT code's in brackets, are: surface energy 1.47 J/m² (1.47 J/m²); surface stress 0.7 N/m (0.7 N/m); ionisation energy 6.53 eV (6.55 eV); electron affinity 4.82 eV (4.84 eV).", "Its runs were for 2 slabs together."], "run_times": {"this_calculation": ["Our DFT code, r²SCAN+U single point (10 atoms, 98 k-points, spin-polarised): 10 s on 4 vCPUs (AMD EPYC)."]}}], "run_times": {"this_property": ["The learned potential PET-OMat, first guess at the structure, which DFT may not use (10 atoms): 10 s on 4 vCPUs (AMD EPYC).", "The learned potential PET-OMat, screening and relaxations of candidate slabs, 3 runs (at most 96 atoms): from 49 s (1 face) to 4.4 min (14 faces) on 16 vCPUs, summing to 6.1 min.", "Our DFT code, r²SCAN+U relaxation in a fixed cell, 6 runs (spin-polarised, cell with vacuum): from 16 s (30 atoms, 16 k-points, 3 steps) to 3.2 min (90 atoms, 10 k-points, 5 steps) on 16 vCPUs (AMD EPYC), summing to 8.2 min.", "Our DFT code, r²SCAN+U single point, 4 runs (spin-polarised): from 21 s (10 atoms, 96 k-points) to 65 s (10 atoms, 360 k-points) on 4 vCPUs (AMD EPYC), summing to 2.5 min.", "Our DFT code, r²SCAN+U single point, 8 runs (spin-polarised): from 17 s (30 atoms, 12 k-points, cell with vacuum) to 4.0 min (90 atoms, 18 k-points, cell with vacuum) on 16 vCPUs (AMD EPYC), summing to 11 min.", "Our DFT code, r²SCAN+U single point with band energies, 3 runs (spin-polarised, cell with vacuum): from 49 s (50 atoms, 16 k-points, bands at 14 k-points) to 5.0 min (90 atoms, 18 k-points, bands at 22 k-points) on 16 vCPUs (AMD EPYC), summing to 9.2 min.", "Our DFT code, r²SCAN+U single point with band energies (10 atoms, 4×4×4 k-mesh, bands at 1 k-point, spin-polarised): 11 s on 4 vCPUs (AMD EPYC).", "Our DFT code, HSE06 single point with band energies (10 atoms, 4×4×4 k-mesh, bands at 5 k-points, spin-polarised): 36 s on 16 vCPUs (AMD EPYC).", "Our DFT code, HSE06 single point, 3 runs (spin-polarised, cell with vacuum): from 82 s (30 atoms, 9 k-points) to 13 min (60 atoms, 8 k-points) on 16 vCPUs (AMD EPYC), summing to 17 min.", "Together these used 14 vCPU-hours.", "These runs were for 3 cuts of its faces together."]}}